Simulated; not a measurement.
{"series": "Ions by the loss of X from YHX2, in the gas", "what_changes": "the ligand X", "about": "These values are gathered from the members' own records, and the series may have further members that aren't given here. A pair of members is compared in the methods that have both. The methods disagree on it if two put it in opposite orders, each by more than any stated margin, and it's otherwise too close to tell if one is within that margin. Signs are counted likewise. A percentage is null where the mean size is within the margin. Agreement between methods doesn't show that they're right.", "quantities": [{"quantity": "the threshold at 0 K of dissociative attachment, with the electron on what is lost, in eV", "methods_and_checks": ["A threshold is the least energy that an electron has to bring for the parts at rest, with no barrier or resonance calculated, and a negative one means that the step gives out energy. Single points in PySCF, in a triple-zeta basis with diffuse functions (quadruple zeta for CCSD(T)), on ωB97X-D3(BJ) structures, with a shared spin–orbit shift and, unless the value is vertical, zero-point energy. A member may never have been made. Each ion has the lowest form that any start reached. Other isomers weren't searched for, and may lie lower. Thresholds of attachment aren't checked against measurements."], "members": [{"member": "e⁻ + YCp2H → YCpH + Cp⁻ (X = Cp)", "ωB97M-V": 2.92, "PBE0-D3(BJ)": 2.77, "r²SCAN-D4": 2.74, "B2GP-PLYP-D3(BJ)": 2.94}, {"member": "e⁻ + YHEt2 → YHEt + C2H5⁻ (X = Et)", "note": "YHEt2 has 2 further Y–C contacts at a bonding distance (2.70 Å) and 2 further Y–H contacts at a bonding distance (2.35, 2.36 Å).", "ωB97M-V": 3.15, "PBE0-D3(BJ)": 3.1, "r²SCAN-D4": 3.08, "B2GP-PLYP-D3(BJ)": 3.12, "CCSD(T)": 3.11}, {"member": "e⁻ + YH(tBu)2 → YH(tBu) + tBu⁻ (X = tBu, tert-butyl)", "note": "YH(tBu)2 has 2 further Y–C contacts at a bonding distance (2.69, 2.72 Å) and 2 further Y–H contacts at a bonding distance (2.40, 2.41 Å). YH(tBu) has 1 further Y–C contact at a bonding distance (2.79 Å) and 2 further Y–H contacts at a bonding distance (2.50, 2.51 Å).", "ωB97M-V": 2.68, "PBE0-D3(BJ)": 2.58, "r²SCAN-D4": 2.47, "B2GP-PLYP-D3(BJ)": 2.66}, {"member": "e⁻ + YH(vinyl)2 → YH(vinyl) + C2H3⁻ (X = vinyl, vinyl)", "note": "YH(vinyl)2 has 2 further Y–C contacts at a bonding distance (2.62 Å) and 2 further Y–H contacts at a bonding distance (2.32, 2.33 Å). YH(vinyl) has 1 further Y–C contact at a bonding distance (2.62 Å) and 1 further Y–H contact at a bonding distance (2.34 Å).", "ωB97M-V": 2.93, "PBE0-D3(BJ)": 2.88, "r²SCAN-D4": 2.85, "B2GP-PLYP-D3(BJ)": 2.96, "CCSD(T)": 2.91}, {"member": "e⁻ + YHCl2 → YHCl + Cl⁻ (X = Cl)", "ωB97M-V": 1.83, "PBE0-D3(BJ)": 1.77, "r²SCAN-D4": 1.78, "B2GP-PLYP-D3(BJ)": 1.82, "CCSD(T)": 1.87}, {"member": "e⁻ + YH(NHMe)2 → YH(NHMe) + NHMe⁻ (X = NHMe, methylamido)", "ωB97M-V": 3.58, "PBE0-D3(BJ)": 3.49, "r²SCAN-D4": 3.47, "B2GP-PLYP-D3(BJ)": 3.56, "CCSD(T)": 3.54}, {"member": "e⁻ + YH(NMe2)2 → YH(NMe2) + NMe2⁻ (X = NMe2, dimethylamido)", "ωB97M-V": 3.26, "PBE0-D3(BJ)": 3.16, "r²SCAN-D4": 3.08, "B2GP-PLYP-D3(BJ)": 3.27, "CCSD(T)": 3.27}, {"member": "e⁻ + YH(NEtMe)2 → YH(NEtMe) + NEtMe⁻ (X = NEtMe, ethylmethylamido)", "ωB97M-V": 3.14, "PBE0-D3(BJ)": 3.04, "r²SCAN-D4": 2.93, "B2GP-PLYP-D3(BJ)": 3.16}, {"member": "e⁻ + YH(OMe)2 → YH(OMe) + OCH3⁻ (X = OMe, methoxo)", "ωB97M-V": 3.49, "PBE0-D3(BJ)": 3.32, "r²SCAN-D4": 3.3, "B2GP-PLYP-D3(BJ)": 3.46, "CCSD(T)": 3.5}, {"member": "e⁻ + YH(OEt)2 → YH(OEt) + OEt⁻ (X = OEt, ethoxo)", "ωB97M-V": 3.37, "PBE0-D3(BJ)": 3.2, "r²SCAN-D4": 3.16, "B2GP-PLYP-D3(BJ)": 3.33, "CCSD(T)": 3.38}, {"member": "e⁻ + YH(OiPr)2 → YH(OiPr) + OiPr⁻ (X = OiPr, isopropoxo)", "ωB97M-V": 3.31, "PBE0-D3(BJ)": 3.14, "r²SCAN-D4": 3.09, "B2GP-PLYP-D3(BJ)": 3.27}], "agreement": {"margin": 0.05, "all methods": {"on_each_member's_sign": {"agree": 11, "disagree": 0}, "on_each_pair's_order": {"agree": 48, "disagree": 0, "too_close_to_tell": 7}}, "PBE0-D3(BJ) against ωB97M-V": {"on_each_member's_sign": {"agree": 11, "disagree": 0}, "on_each_pair's_order": {"agree": 50, "disagree": 0, "too_close_to_tell": 5}, "mean_difference": -0.11, "mean_absolute_difference_as_percent_of_the_mean_size": 3.6, "mean_absolute_difference_in_changes_between_members_as_percent_of_their_mean_size": 10.8}, "r²SCAN-D4 against ωB97M-V": {"on_each_member's_sign": {"agree": 11, "disagree": 0}, "on_each_pair's_order": {"agree": 50, "disagree": 0, "too_close_to_tell": 5}, "mean_difference": -0.155, "mean_absolute_difference_as_percent_of_the_mean_size": 5.1, "mean_absolute_difference_in_changes_between_members_as_percent_of_their_mean_size": 14.1}, "B2GP-PLYP-D3(BJ) against ωB97M-V": {"on_each_member's_sign": {"agree": 11, "disagree": 0}, "on_each_pair's_order": {"agree": 52, "disagree": 0, "too_close_to_tell": 3}, "mean_difference": -0.01, "mean_absolute_difference_as_percent_of_the_mean_size": 0.8, "mean_absolute_difference_in_changes_between_members_as_percent_of_their_mean_size": 5.8}, "CCSD(T) against ωB97M-V": {"on_each_member's_sign": {"agree": 7, "disagree": 0}, "on_each_pair's_order": {"agree": 20, "disagree": 0, "too_close_to_tell": 1}, "mean_difference": -0.00429, "mean_absolute_difference_as_percent_of_the_mean_size": 0.8, "mean_absolute_difference_in_changes_between_members_as_percent_of_their_mean_size": 5.6}}}, {"quantity": "the threshold at 0 K of dissociative ionisation, in eV", "methods_and_checks": ["A threshold is the least energy that an electron has to bring for the parts at rest, with no barrier or resonance calculated, and a negative one means that the step gives out energy. Single points in PySCF, in a triple-zeta basis with diffuse functions (quadruple zeta for CCSD(T)), on ωB97X-D3(BJ) structures, with a shared spin–orbit shift and, unless the value is vertical, zero-point energy. A member may never have been made. Each ion has the lowest form that any start reached. Other isomers weren't searched for, and may lie lower. The check that follows covers only the members that are marked as within it. On 16 measured thresholds of dissociative ionisation (of halomethanes, three hydrides and three carbonyls), ωB97M-V is off by a mean of 0.25 eV (2.1%), which passes the limit of 3% that was set beforehand, as do its trends."], "members": [{"member": "e⁻ + YCp2H → YCpH⁺ + Cp + 2 e⁻ (X = Cp)", "ωB97M-V": 10.04, "PBE0-D3(BJ)": 9.88, "r²SCAN-D4": 9.84, "B2GP-PLYP-D3(BJ)": 10.18}, {"member": "e⁻ + YHEt2 → YHEt⁺ (rearranged) + C2H5 + 2 e⁻ (X = Et)", "note": "YHEt2 has 2 further Y–C contacts at a bonding distance (2.70 Å) and 2 further Y–H contacts at a bonding distance (2.35, 2.36 Å). YHEt⁺ has 1 new Y–C contact at a bonding distance (2.47 Å) and 2 new Y–H contacts at a bonding distance (2.48, 2.49 Å). So this value isn't comparable with an intact ion's.", "ωB97M-V": 8.36, "PBE0-D3(BJ)": 8.25, "r²SCAN-D4": 8.14, "B2GP-PLYP-D3(BJ)": 8.34, "CCSD(T)": 8.42}, {"member": "e⁻ + YH(tBu)2 → YH(tBu)⁺ + tBu + 2 e⁻ (X = tBu, tert-butyl)", "note": "YH(tBu)2 has 2 further Y–C contacts at a bonding distance (2.69, 2.72 Å) and 2 further Y–H contacts at a bonding distance (2.40, 2.41 Å).", "ωB97M-V": 7.89, "PBE0-D3(BJ)": 7.73, "r²SCAN-D4": 7.65, "B2GP-PLYP-D3(BJ)": 7.91}, {"member": "e⁻ + YH(vinyl)2 → YH(vinyl)⁺ + C2H3 + 2 e⁻ (X = vinyl, vinyl)", "note": "YH(vinyl)2 has 2 further Y–C contacts at a bonding distance (2.62 Å) and 2 further Y–H contacts at a bonding distance (2.32, 2.33 Å).", "ωB97M-V": 9.26, "PBE0-D3(BJ)": 9.09, "r²SCAN-D4": 9.0, "B2GP-PLYP-D3(BJ)": 9.26, "CCSD(T)": 9.3}, {"member": "e⁻ + YHCl2 → YHCl⁺ + Cl + 2 e⁻ (X = Cl)", "ωB97M-V": 11.76, "PBE0-D3(BJ)": 11.68, "r²SCAN-D4": 11.72, "B2GP-PLYP-D3(BJ)": 11.74, "CCSD(T)": 11.8}, {"member": "e⁻ + YH(NHMe)2 → YH(NHMe)⁺ + NHMe + 2 e⁻ (X = NHMe, methylamido)", "ωB97M-V": 9.55, "PBE0-D3(BJ)": 9.4, "r²SCAN-D4": 9.32, "B2GP-PLYP-D3(BJ)": 9.56, "CCSD(T)": 9.66}, {"member": "e⁻ + YH(NMe2)2 → YH(NMe2)⁺ + NMe2 + 2 e⁻ (X = NMe2, dimethylamido)", "ωB97M-V": 9.24, "PBE0-D3(BJ)": 9.12, "r²SCAN-D4": 9.01, "B2GP-PLYP-D3(BJ)": 9.31, "CCSD(T)": 9.39}, {"member": "e⁻ + YH(NEtMe)2 → YH(NEtMe)⁺ (rearranged) + NEtMe + 2 e⁻ (X = NEtMe, ethylmethylamido)", "note": "YH(NEtMe)⁺ has 2 new Y–C contacts at a bonding distance (2.60, 2.78 Å) and 2 new Y–H contacts at a bonding distance (2.45, 2.48 Å). So this value isn't comparable with an intact ion's.", "ωB97M-V": 9.04, "PBE0-D3(BJ)": 8.91, "r²SCAN-D4": 8.8, "B2GP-PLYP-D3(BJ)": 9.1}, {"member": "e⁻ + YH(OMe)2 → YH(OMe)⁺ + OCH3 + 2 e⁻ (X = OMe, methoxo)", "ωB97M-V": 10.63, "PBE0-D3(BJ)": 10.43, "r²SCAN-D4": 10.4, "B2GP-PLYP-D3(BJ)": 10.69, "CCSD(T)": 10.79}, {"member": "e⁻ + YH(OEt)2 → YH(OEt)⁺ + OEt + 2 e⁻ (X = OEt, ethoxo)", "note": "OEt keeps 1 imaginary mode, of up to 64i cm⁻¹, which pushing the atoms that way didn't remove.", "ωB97M-V": 10.54, "PBE0-D3(BJ)": 10.34, "r²SCAN-D4": 10.31, "B2GP-PLYP-D3(BJ)": 10.61, "CCSD(T)": 10.73}, {"member": "e⁻ + YH(OiPr)2 → YH(OiPr)⁺ + OiPr + 2 e⁻ (X = OiPr, isopropoxo)", "ωB97M-V": 10.63, "PBE0-D3(BJ)": 10.41, "r²SCAN-D4": 10.38, "B2GP-PLYP-D3(BJ)": 10.68}], "agreement": {"margin": 0.05, "all methods": {"on_each_member's_sign": {"agree": 11, "disagree": 0}, "on_each_pair's_order": {"agree": 53, "disagree": 0, "too_close_to_tell": 2}}, "PBE0-D3(BJ) against ωB97M-V": {"on_each_member's_sign": {"agree": 11, "disagree": 0}, "on_each_pair's_order": {"agree": 53, "disagree": 0, "too_close_to_tell": 2}, "mean_difference": -0.155, "mean_absolute_difference_as_percent_of_the_mean_size": 1.6, "mean_absolute_difference_in_changes_between_members_as_percent_of_their_mean_size": 3.8}, "r²SCAN-D4 against ωB97M-V": {"on_each_member's_sign": {"agree": 11, "disagree": 0}, "on_each_pair's_order": {"agree": 53, "disagree": 0, "too_close_to_tell": 2}, "mean_difference": -0.215, "mean_absolute_difference_as_percent_of_the_mean_size": 2.2, "mean_absolute_difference_in_changes_between_members_as_percent_of_their_mean_size": 3.8}, "B2GP-PLYP-D3(BJ) against ωB97M-V": {"on_each_member's_sign": {"agree": 11, "disagree": 0}, "on_each_pair's_order": {"agree": 53, "disagree": 0, "too_close_to_tell": 2}, "mean_difference": 0.04, "mean_absolute_difference_as_percent_of_the_mean_size": 0.5, "mean_absolute_difference_in_changes_between_members_as_percent_of_their_mean_size": 4.1}, "CCSD(T) against ωB97M-V": {"on_each_member's_sign": {"agree": 7, "disagree": 0}, "on_each_pair's_order": {"agree": 20, "disagree": 0, "too_close_to_tell": 1}, "mean_difference": 0.107, "mean_absolute_difference_as_percent_of_the_mean_size": 1.1, "mean_absolute_difference_in_changes_between_members_as_percent_of_their_mean_size": 5.5}}}, {"quantity": "the threshold at 0 K of dissociative attachment, with the electron on what remains, in eV", "methods_and_checks": ["A threshold is the least energy that an electron has to bring for the parts at rest, with no barrier or resonance calculated, and a negative one means that the step gives out energy. Single points in PySCF, in a triple-zeta basis with diffuse functions (quadruple zeta for CCSD(T)), on ωB97X-D3(BJ) structures, with a shared spin–orbit shift and, unless the value is vertical, zero-point energy. A member may never have been made. Each ion has the lowest form that any start reached. Other isomers weren't searched for, and may lie lower. Thresholds of attachment aren't checked against measurements."], "members": [{"member": "e⁻ + YCp2H → YCpH⁻ + Cp (X = Cp)", "ωB97M-V": 4.07, "PBE0-D3(BJ)": 3.94, "r²SCAN-D4": 3.75, "B2GP-PLYP-D3(BJ)": 4.12}, {"member": "e⁻ + YHEt2 → YHEt⁻ + C2H5 (X = Et)", "note": "YHEt2 has 2 further Y–C contacts at a bonding distance (2.70 Å) and 2 further Y–H contacts at a bonding distance (2.35, 2.36 Å).", "ωB97M-V": 2.04, "PBE0-D3(BJ)": 1.93, "r²SCAN-D4": 1.94, "B2GP-PLYP-D3(BJ)": 1.91, "CCSD(T)": 1.77}, {"member": "e⁻ + YH(tBu)2 → YH(tBu)⁻ (rearranged) + tBu (X = tBu, tert-butyl)", "note": "YH(tBu)2 has 2 further Y–C contacts at a bonding distance (2.69, 2.72 Å) and 2 further Y–H contacts at a bonding distance (2.40, 2.41 Å). YH(tBu)⁻ has 2 stretched or broken Y–H bonds (3.43, 3.47 Å). So this value isn't comparable with an intact ion's.", "ωB97M-V": 1.76, "PBE0-D3(BJ)": 1.66, "r²SCAN-D4": 1.64, "B2GP-PLYP-D3(BJ)": 1.71}, {"member": "e⁻ + YH(vinyl)2 → YH(vinyl)⁻ + C2H3 (X = vinyl, vinyl)", "note": "YH(vinyl)2 has 2 further Y–C contacts at a bonding distance (2.62 Å) and 2 further Y–H contacts at a bonding distance (2.32, 2.33 Å).", "ωB97M-V": 2.91, "PBE0-D3(BJ)": 2.75, "r²SCAN-D4": 2.64, "B2GP-PLYP-D3(BJ)": 2.8, "CCSD(T)": 2.62}, {"member": "e⁻ + YHCl2 → YHCl⁻ + Cl (X = Cl)", "ωB97M-V": 4.26, "PBE0-D3(BJ)": 4.25, "r²SCAN-D4": 4.42, "B2GP-PLYP-D3(BJ)": 4.2, "CCSD(T)": 4.04}, {"member": "e⁻ + YH(NHMe)2 → YH(NHMe)⁻ + NHMe (X = NHMe, methylamido)", "ωB97M-V": 3.2, "PBE0-D3(BJ)": 3.07, "r²SCAN-D4": 3.09, "B2GP-PLYP-D3(BJ)": 3.16, "CCSD(T)": 3.0}, {"member": "e⁻ + YH(NMe2)2 → YH(NMe2)⁻ + NMe2 (X = NMe2, dimethylamido)", "ωB97M-V": 2.97, "PBE0-D3(BJ)": 2.88, "r²SCAN-D4": 2.87, "B2GP-PLYP-D3(BJ)": 2.99, "CCSD(T)": 2.81}, {"member": "e⁻ + YH(NEtMe)2 → YH(NEtMe)⁻ + NEtMe (X = NEtMe, ethylmethylamido)", "ωB97M-V": 2.99, "PBE0-D3(BJ)": 2.9, "r²SCAN-D4": 2.88, "B2GP-PLYP-D3(BJ)": 3.02}, {"member": "e⁻ + YH(OMe)2 → YH(OMe)⁻ + OCH3 (X = OMe, methoxo)", "ωB97M-V": 4.18, "PBE0-D3(BJ)": 3.98, "r²SCAN-D4": 3.95, "B2GP-PLYP-D3(BJ)": 4.2, "CCSD(T)": 4.05}, {"member": "e⁻ + YH(OEt)2 → YH(OEt)⁻ + OEt (X = OEt, ethoxo)", "note": "OEt keeps 1 imaginary mode, of up to 64i cm⁻¹, which pushing the atoms that way didn't remove.", "ωB97M-V": 4.14, "PBE0-D3(BJ)": 3.95, "r²SCAN-D4": 3.91, "B2GP-PLYP-D3(BJ)": 4.17, "CCSD(T)": 4.04}, {"member": "e⁻ + YH(OiPr)2 → YH(OiPr)⁻ + OiPr (X = OiPr, isopropoxo)", "ωB97M-V": 4.25, "PBE0-D3(BJ)": 4.06, "r²SCAN-D4": 4.12, "B2GP-PLYP-D3(BJ)": 4.29}], "agreement": {"margin": 0.05, "all methods": {"on_each_member's_sign": {"agree": 11, "disagree": 0}, "on_each_pair's_order": {"agree": 48, "disagree": 1, "too_close_to_tell": 6}}, "PBE0-D3(BJ) against ωB97M-V": {"on_each_member's_sign": {"agree": 11, "disagree": 0}, "on_each_pair's_order": {"agree": 50, "disagree": 0, "too_close_to_tell": 5}, "mean_difference": -0.127, "mean_absolute_difference_as_percent_of_the_mean_size": 3.8, "mean_absolute_difference_in_changes_between_members_as_percent_of_their_mean_size": 6.3}, "r²SCAN-D4 against ωB97M-V": {"on_each_member's_sign": {"agree": 11, "disagree": 0}, "on_each_pair's_order": {"agree": 52, "disagree": 0, "too_close_to_tell": 3}, "mean_difference": -0.142, "mean_absolute_difference_as_percent_of_the_mean_size": 5.1, "mean_absolute_difference_in_changes_between_members_as_percent_of_their_mean_size": 13.1}, "B2GP-PLYP-D3(BJ) against ωB97M-V": {"on_each_member's_sign": {"agree": 11, "disagree": 0}, "on_each_pair's_order": {"agree": 49, "disagree": 0, "too_close_to_tell": 6}, "mean_difference": -0.0182, "mean_absolute_difference_as_percent_of_the_mean_size": 1.6, "mean_absolute_difference_in_changes_between_members_as_percent_of_their_mean_size": 7.0}, "CCSD(T) against ωB97M-V": {"on_each_member's_sign": {"agree": 7, "disagree": 0}, "on_each_pair's_order": {"agree": 18, "disagree": 0, "too_close_to_tell": 3}, "mean_difference": -0.196, "mean_absolute_difference_as_percent_of_the_mean_size": 5.8, "mean_absolute_difference_in_changes_between_members_as_percent_of_their_mean_size": 8.8}}}]}